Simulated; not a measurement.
{"formula": "La2MnSnO6", "space_group": "R-3", "property": "Bader charges", "method": {"name": "r²SCAN+U (U = 1.7 eV on Mn), with Bader's analysis of the density", "program": "our DFT code", "known_error": "In our tests on over 100 crystals, our DFT code's and VASP's mean charges of an element differed by 0.01 e in the median, and by about 0.3 e at most, in perchlorates, where our DFT code's match a calculation with all the electrons."}, "notes": ["A Bader charge is not an oxidation state: in a salt it's usually smaller, and in an alloy it also counts how the atoms share the space.", "Our own script averages the atoms' charges, and gives any maximum of the density on a bond between two like atoms of a non-metal or metalloid to those atoms.", "The values leave out spin–orbit coupling.", "The remaining notes are on the crystal's structure and ground state.", "In our tests on oxides of divalent Mn or Ni, the gap in r²SCAN with a U was mostly too narrow, by up to 1.8 eV.", "r²SCAN+U can choose the wrong magnetic order, or give one to a crystal that really has none."], "values": {"mean_charges_e": {"La": 2.14, "Mn": 1.54, "Sn": 2.52, "O": -1.39}, "mean_basin_volumes_Å3": {"La": 18.5, "Mn": 9.3, "Sn": 9.5, "O": 13.2}}, "structure": {"cell": {"a": 5.813, "c": 13.836}, "sites": [["La", "6c", 0, 0, 0.2534], ["Mn", "3a", 0, 0, 0], ["Sn", "3b", 0, 0, 0.5], ["O", "18f", 0.0141, 0.4136, 0.2507]], "relaxed_in": "r²SCAN+U (U = 1.7 eV on Mn)", "starting_structure": "a calculated one from the Alexandria database"}, "ground_state": {"method": "r²SCAN+U", "program": "our DFT code", "energy_above_hull_meV_per_atom": 20, "magnetic_order": "antiferromagnetic"}, "run_times": {"this_property": ["Our DFT code, r²SCAN+U single point with Bader charges (20 atoms, 162 k-points, spin-polarised): 67 s on 16 vCPUs (AMD EPYC)."]}}